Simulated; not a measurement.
{"formula": "AlAs", "space_group": "F-43m", "property": "sound speeds, the Debye temperature, and rough estimates of the thermal conductivity", "method": {"name": "Christoffel's equation for sound, starting from the crystal as relaxed in AM05", "program": "VASP 6.6.1", "run_in": "AM05", "by_quantity": ["Debye temperature, longitudinal speed of sound, transverse speed of sound: AM05, from the elastic constants"], "in_general": "The elastic constants, from strained cells in the ground state's own method, give the speeds and the Debye temperature. Cahill's model gives the conductivity of a glass, and Slack's formula a rough one for the crystal, with no scattering calculated and the anharmonicity guessed from Poisson's ratio. In our test on 51 measured crystals, with r²SCAN's elastic constants, Slack's was typically off by a factor of 2.6, either way. The ground state's own program gives the stresses. Our own scripts fit the elastic constants to them, and apply the published formulas."}, "values": {"longitudinal_sound_speed_of_a_polycrystal_in_km/s": 5.81, "shear_sound_speed_of_a_polycrystal_in_km/s": 3.31, "Debye_mean_of_the_sound_speeds_in_km/s": 3.65, "highest_sound_speed_in_any_direction_in_km/s": 6.17, "lowest_sound_speed_in_any_direction_in_km/s": 2.73, "acoustic_impedance_of_a_polycrystal_in_MRayl": 21.4, "Debye_temperature_from_the_elastic_constants_in_K": 382, "least_lattice_thermal_conductivity_at_300_K_by_Cahill's_model_in_W/(m_K)": 0.77, "lattice_thermal_conductivity_at_300_K_by_Slack's_formula_in_W/(m_K)": 22.5}, "structure": {"cell": {"a": 5.682}, "sites": [["Al", "4a", 0, 0, 0], ["As", "4c", 0.25, 0.25, 0.25]], "relaxed_in": "AM05", "starting_structure": "a measured one from the Crystallography Open Database"}, "notes_on_the_results": {"notes": ["Sound, from the elastic constants by VASP's AM05: in a polycrystal 5.81 km/s lengthwise and 3.31 in shear, from a bulk modulus of 70.7 GPa, a shear modulus of 40.4 GPa and a density of 3.69 g/cm³. Its acoustic impedance is 21.4 MRayl.", "The three waves' speeds in km/s are 5.40, 3.76 and 3.76 along a. Over all directions they range from 2.73 to 6.17.", "Debye temperature: 382 K, from a mean speed of 3.65 km/s, which is over the single crystal's directions and weights the slowest waves most.", "Cahill's model gives 0.77 W/(m K) at 300 K for the conductivity that its lattice would have as a glass, which is roughly the least that it could have.", "Slack's formula gives 23 W/(m K) at 300 K, for 2 atoms in the primitive cell and a Grüneisen parameter of 1.55, which is only guessed from Poisson's ratio, 0.26. No scattering of phonons was calculated."]}, "run_times": {"this_calculation": ["The learned potential PET-OMat, finite-difference Hessian to precondition DFT's relaxation, 2 runs (2 atoms): 10 s each on 4 vCPUs (AMD EPYC).", "VASP, AM05 relaxation in a fixed cell for the elastic constants, 2 runs (2 atoms, 7×7×7 k-mesh, 3 steps): 25 s each on 16 vCPUs (AMD EPYC).", "Together these used 15 vCPU-minutes."]}}